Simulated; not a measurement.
{"formula": "Ta2Ru3Zn", "space_group": "P4/mmm", "property": "optical response and colour of a metal", "method": {"name": "r²SCAN", "program": "dft", "known_error": "In our tests on 21 metals, its reflectance near 633 nm missed the measured one by 4 percentage points in the median, but by 19 to 28 in copper, TiN and AuAl₂, and in an earlier test by 38 in VN."}, "notes": ["The spectrum is that of independent particles, without local fields or spin–orbit coupling. The free electrons' damping isn't calculated, but taken as 0.1 eV. The transitions between bands are smeared by 0.1 eV, and their lifetimes, which would smooth peaks and dips, are left out.", "A reflectance is a flat surface's at normal incidence, and the colour is that of its mirror reflection in daylight. They and ε are means over polarisations. The film is free-standing and has that mean ε, and the sunlight is AM1.5G. The sphere is far smaller than the wavelength, and a value for a range is a mean over photon energy.", "The lowest plasmon is taken as the first energy at which ε₁ rises through zero with an ε₂ under 2, or under 5 if that zero is sharp. The strongest peak of energy loss can lie far higher. Over 8 eV ε₁ often grazes zero, so the plasmon can be many eV wide, and another zero could have counted. Its energy hasn't been tested against measurement."], "structure": {"cell": {"a": 3.148, "c": 9.09}, "sites": [["Ta", "2g", 0, 0, 0.1808], ["Ru", "1c", 0.5, 0.5, 0], ["Ru", "2h", 0.5, 0.5, 0.3337], ["Zn", "1b", 0, 0, 0.5]], "relaxed_in": "r²SCAN", "starting_structure": "a calculated one from the Alexandria database"}, "values": {"unscreened_plasma_energy_of_free_electrons_eV": 2.69, "least_unscreened_plasma_energy_over_polarisations_eV": 0.75, "polarisation_of_plasmon_and_onset": "across c", "lowest_plasmon_eV": 15.84, "interband_onset_eV": null, "reflectance_percent": {"450 nm": 54, "550 nm": 55, "633 nm": 56, "650 nm": 56}, "permittivity_at_633_nm": {"ε1": 17, "ε2": 32}, "interband_ε2": {"0.5 eV": 31, "0.75 eV": 23, "1 eV": 21, "1.25 eV": 21, "1.5 eV": 25, "2 eV": 31, "3 eV": 27, "5 eV": 13}, "colour_CIELAB": {"L*": 79, "a*": 1, "b*": 1, "C*": 2}, "sunlight_absorbed_by_an_opaque_piece_percent": 45, "daylight_through_a_10_nm_film_percent": 14, "width_of_hyperbolic_range_eV": 0.0, "absorption_of_a_small_sphere_in_water_um2_per_um3": {"400 to 700 nm": 7.5, "700 to 1350 nm": 2.7}, "mean_interband_ε2_from_800_to_2500_nm": 23}, "ground_state": {"method": "r²SCAN", "program": "dft", "energy_above_hull_meV_per_atom": 0, "magnetic_order": "none"}, "notes_on_the_results": {"notes": ["The free electrons' plasma energy is 2.69 eV (3.3 across c and 0.8 along c). The plasmon is given for light polarised across c, where the crystal conducts best. That polarisation's ε₁ first rises through zero at 0.69 eV, but with an ε₂ of 33 that is too damped to count as a plasmon. The lowest zero that is sharp, or has little loss, is the plasmon at 15.84 eV.", "Up to 8 eV, the mean ε₂ of the transitions between bands has a local peak of 32 at 1.9 eV. For light polarised across c, the ε₂ of the transitions between bands is already over 1 at 0.3 eV, the lowest energy that is looked at, so no onset is given. A clear window, in which it stays under 1 just above the plasmon, is looked for only where the plasmon lies under 5 eV.", "At 633 nm, depending on the polarisation, it reflects 57% across c and 54% along c, a contrast of 3 points.", "The absorption of a small sphere of it in water has no strong, clear peak between 0.5 and 5 eV, but rises to 41 μm² per μm³ by 5 eV. The sphere's plasmon needs ε₁ near −3.5 and a small ε₂.", "From 0.3 eV, the lowest energy that is looked at, to 0.68 eV, ε₁ is negative for one polarisation and positive for another, and that is the widest of several such stretches. But to count as hyperbolic it has to be larger in size than ε₂ in both, and no such range is 0.05 eV wide. Within that stretch it comes nearest at 0.30 eV, where ε is −58 + 97i across c and 39 + 23i along c."]}, "run_times": {"this_property": ["r²SCAN single point with independent-particle optics (6 atoms, 726 k-points, 363-point k-mesh for the optics, 98 bands, k·p interpolation between the k-points): 47 s on 4 vCPUs (AMD EPYC)."]}}